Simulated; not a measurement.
{"formula": "LiN3", "space_group": "C2/m", "property": "the elastic constants, and the bulk, shear and Young's moduli", "method": {"name": "small strains, starting from the crystal as relaxed in AM05", "program": "VASP 6.6.1", "run_in": "AM05", "as_run": ["VASP strained the relaxed crystal, in AM05."], "by_quantity": ["bulk modulus: AM05, Hill's mean"], "in_general": "The cell is strained slightly along each independent direction, its atoms are relaxed, and the elastic constants are read from the stresses, in the ground state's own method and magnetic order. The moduli are Hill's means for a dense polycrystal at 0 K. They say how a perfect crystal gives at first, and nothing of when it yields or breaks. Our DFT code, VASP or ABINIT gives the forces and stresses, and our own scripts fit the constants to them. Outside our DFT code they also relax the atoms, and they correct VASP's stress for its cutoff."}, "notes": ["VASP strained the relaxed crystal, in AM05."], "caution": "Some of these results are doubtful; see the notes after them.", "structure": {"cell": {"a": 5.635, "b": 3.35, "c": 4.957, "beta": 107.1}, "sites": [["Li", "2a", 0, 0, 0], ["N", "2d", 0, 0.5, 0.5], ["N", "4i", 0.3921, 0, 0.2573]], "relaxed_in": "AM05", "starting_structure": "a calculated one from the Materials Project"}, "values": {"bulk_modulus_in_GPa": 30, "shear_modulus_in_GPa": 11, "Young's_modulus_in_GPa": 29}, "notes_on_the_results": {"notes": ["Elastic constants in GPa (atoms relaxed under strains of about 1%, x along a and y in the plane of a and b): C₁₁ = 54.7, C₁₂ = 17.1, C₁₃ = 10.1, C₂₂ = 45.0, C₂₃ = 17.7, C₃₃ = 137, C₄₄ = 1.4, C₅₅ = 13.5, C₆₆ = 15.1, C₁₅ = 9.6, C₂₅ = 2.9, C₃₅ = 22.3, C₄₆ = −2.8.", "A polycrystal, by Hill's mean: bulk modulus 30.4 GPa, shear modulus 11.0 GPa, Young's modulus 29.5 GPa, Poisson's ratio 0.34. The crystal is so anisotropic that the mean is only a rough guide, since Reuss's and Voigt's bounds put the bulk modulus between 24.5 and 36.2 GPa and the shear modulus between 3.3 and 18.7 GPa."]}, "run_times": {"this_calculation": ["The learned potential PET-OMat, finite-difference Hessian to precondition DFT's relaxation, 9 runs (4 atoms): 12 to 13 s each on 4 vCPUs, summing to 1.9 min.", "VASP, AM05 relaxation in a fixed cell for the elastic constants, 9 runs (4 atoms, 405 k-points): from 25 s (2 steps) to 2.1 min (4 steps) on 16 vCPUs, summing to 9.1 min.", "Together these used 2.6 vCPU-hours."]}}